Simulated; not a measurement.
{"formula": "WO3", "space_group": "P4/ncc", "property": "a calculation that gave no result", "of": {"calculation": "a search for hops in a learned potential", "settings": {"ion": "O", "by": "vacancy"}}, "method": {"name": "a search for hops in a learned potential, for the crystal as relaxed in r²SCAN", "program": "UPET 0.3.1, and the DFT code"}, "notes": ["The remaining notes are on the crystal's structure and ground state.", "The gap in r²SCAN is typically 20 to 30% too narrow, by our tests."], "caution": "The crystal's structure or ground state is in some doubt; see the notes after the results.", "structure": {"origin_choice": 2, "cell": {"a": 5.221, "c": 7.947}, "sites": [["W", "4c", 0.25, 0.25, 0.2141], ["O", "4c", 0.25, 0.25, 0.4953], ["O", "8f", 0.0441, 0.9559, 0.25]], "relaxed_in": "r²SCAN", "starting_structure": "a calculated one from the Materials Project"}, "ground_state": {"method": "r²SCAN", "program": "dft", "energy_above_hull_meV_per_atom": 5, "magnetic_order": "none"}, "notes_on_the_results": {"notes": ["No barrier is given for O by vacancies, since in the learned potential PET-MAD the defect relaxes in ways that differ by 0.12 eV on like sites. So DFT had no sound path to calculate. The search ran in the learned potential PET-MAD, in a supercell of 64 atoms that repeats every 10.4 Å, with the crystal's lattice held. The vacancy and its saddles were then relaxed again in a cell of 320 atoms (15.9 Å), whose energies are given. The potential has no notion of charge. In PET-MAD the perfect supercell is slightly unstable: relaxed from small random shifts, its atoms end up to 0.24 Å from their sites, and its energy falls by 4.0 meV per atom, or 0.26 eV in all. The hops are those of the distorted supercell, with one of each kind standing for the rest. The vacancy is lowest at O1. It is 0.33 eV higher at O2. Energies are counted from the vacancy's lowest form. The vacancy's lowest hops are one from O1 to O2, of 2.76 Å, with its saddle at 0.71 eV in the smaller cell; one from O2 to O2, of 2.65 Å in the ab plane, at 1.17 eV in the smaller cell; one from O1 to O2, of 2.70 Å, at 1.54 eV in the smaller cell. A saddle that is given only for the smaller cell couldn't be followed into the larger. Of 7 candidate hops, 4 were followed to a saddle, and 1 of those proved to be several hops in a row. As the potential relaxes them, without DFT, the hops that it followed to a saddle cross the crystal in the ab plane at 0.71 eV, which fails a check and may be far off. That figure doesn't count as a value. Every barrier, place, length and energy here, but the perfect crystal's, comes from structures that the learned potential relaxed and DFT didn't. Within one search, any second potential only recalculates the energies, with no atom moved, and its figures aren't given here.", "The remaining notes are on the crystal's structure and ground state.", "The crystal lies 5 meV per atom above another structure of this formula, a measured one (COD 2106293) in space group P-1."]}, "run_times": {"this_calculation": ["The learned potential PET-MAD, relaxations and nudged elastic bands for a vacancy's hops, then single points of the smaller cell in PET-OMat (63 atoms, at least 4 paths, minima and saddles relaxed again with 319 atoms): 30 min on 16 vCPUs (AMD EPYC)."]}}